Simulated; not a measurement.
{"formula": "Ba2ScIrO6", "space_group": "Fm-3m", "property": "Bader charges", "method": {"name": "r²SCAN, with Bader's analysis of the density", "program": "our DFT code", "known_error": "In our tests on over 100 crystals, our DFT code's and VASP's mean charges of an element differed by 0.01 e in the median, and by about 0.3 e at most, in perchlorates, where our DFT code's match a calculation with all the electrons."}, "notes": ["A Bader charge is not an oxidation state: in a salt it's usually smaller, and in an alloy it also counts how the atoms share the space.", "Our own script averages the atoms' charges, and gives any maximum of the density on a bond between two like atoms of a non-metal or metalloid to those atoms.", "Electrons between the atoms, as in an electride, count as an atom's unless the density has a maximum there.", "The values leave out spin–orbit coupling.", "The remaining notes are on the crystal's structure and ground state.", "Without a U, r²SCAN can turn an insulating oxide or halide with moments into a metal.", "The magnetic orders were compared without spin–orbit coupling, which is strong on Ir, and can change which is lowest.", "r²SCAN can give a metal moments that are too large, or that the real one lacks, and can choose the wrong order."], "caution": "The crystal's structure or ground state is in some doubt; see the notes after the results.", "structure": {"cell": {"a": 8.145}, "sites": [["Ba", "8c", 0.25, 0.25, 0.25], ["Sc", "4a", 0, 0, 0], ["Ir", "4b", 0.5, 0.5, 0.5], ["O", "24e", 0.2577, 0, 0]], "relaxed_in": "r²SCAN", "starting_structure": "a guess, made by putting other elements into a known structure and scaling its cell"}, "values": {"mean_charges_e": {"Ba": 1.58, "Sc": 2.07, "Ir": 2.02, "O": -1.21}, "mean_basin_volumes_Å3": {"Ba": 21.1, "Sc": 8.2, "Ir": 11.0, "O": 12.3}}, "ground_state": {"method": "r²SCAN", "program": "our DFT code", "energy_above_hull_meV_per_atom": 0, "magnetic_order": "ferromagnetic"}, "notes_on_the_results": {"notes": ["The remaining notes are on the crystal's structure and ground state.", "The crystal's relaxation began in space group P2_1/c with 20 atoms in the primitive cell, and ended within 0.03 Å of the higher symmetry of space group Fm-3m.", "The Ir ions lie on a symmetry axis and, by a rough count from the net moment, may have their d level partly filled. Uniform strains that split it led to no clearly lower state, but no run started from a Jahn–Teller distortion that alternates from ion to ion. So r²SCAN could have missed a gap that needs such a distortion, or an order of the orbitals or charges.", "By the formula's charges, its Ir has four 5d electrons, and in an octahedron spin–orbit coupling usually leaves such an ion with no moment (J = 0). So the real crystal may well have no moments on Ir, and no order of them. In our tests K₂OsBr₆ and Ba₂YIrO₆ kept their moments even with the coupling, though both are really non-magnetic (Warzanowski et al., doi:10.1103/PhysRevB.108.125120, 2023; and Hammerath et al., arXiv:1707.06027, 2017)."]}, "run_times": {"this_property": ["Our DFT code, r²SCAN single point with Bader charges (20 atoms, 864 k-points, spin-polarised): 2.2 min on 16 vCPUs (Intel Xeon)."]}}